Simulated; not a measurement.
{"formula": "AlSb", "space_group": "F-43m", "property": "a dopant's or impurity's charge states, levels and formation energy", "of": {"defect": "Ni on Al's site"}, "series": ["Guests on Al's site in AlSb (F-43m)", "Ni on Al's site in different crystals"], "results": {"r²SCAN+rVV10": {"method": {"name": "r²SCAN+rVV10 supercell at one k-point, searched from several starting structures in PBEsol, corrected for its size, and set against HSE06's band edges, with the energies of the states that are stable or nearly so from a larger supercell of 128 atoms at four k-points", "program": "VASP 6.6.1 for the supercells and the alignment of the band edges, and our DFT code for the host's permittivities, gap in HSE06 and competing phases, with our own scripts for the search, the relaxations and the size correction", "known_error": "As it's run here, against 45 measured levels of 3d metals on a site (19 in Si or Ge), this method was 0.21 eV off on average, or 17% of the gap (101% at worst), and mostly too high, where guessing mid-gap is 24% off. Any that it didn't find in the gap (8) count as at its edge. That missed our pass mark, since it often mistook the change from one guest to another. As it's run here, 30 levels of 3d metals were 0.19 eV from measured ones on average, or 22% of their mean depth, and mostly too high. Any that it didn't find in the gap (1) count as at its edge. The tests of the method as it's run here weren't blind: the calculation, and our rules for which values count, were refined after results on those cases had been seen, though nothing was fitted to them. With earlier builds and no larger supercell, a blind test passed our mark on 28 levels of Ti to Cu, nearly all in tetrahedral semiconductors, whose depths were 0.18 eV from measured ones on average (21% of the mean depth), though both in gaps of over 3.5 eV were 0.8 eV too high. Formation energies were checked only for 8 interstitial 3d metals in Si, and were 0.43 eV (16%) from measured ones on average, and mostly too low.", "formation_energies": "They are VASP's, all raised by 0.05 eV, which is our DFT code's difference from it on single points at a charge of −1, each with its own elements. That is because VASP's PAW files here are lighter."}, "values": {"host_band_gap_in_HSE06_eV": 1.76, "stable_charges": [0, -1, -2], "further_charges_may_be_stable": true, "transition_levels": [{"charges": "0/-1", "above_valence_band_eV": 0.59, "below_conduction_band_eV": 1.17}, {"charges": "-1/-2", "above_valence_band_eV": 1.36, "below_conduction_band_eV": 0.39}], "formation_energy_with_fermi_level_at_valence_band_top_eV": {"0": 2.25, "-1": 2.84, "-2": 4.2, "-3": 6.3}, "formation_energy_with_fermi_level_in_mid_gap_eV": 1.96, "growth_for_these_energies": {"favours_the_defect": "most", "chemical_potentials_from_elements_at_0_K_eV": {"Ni": -0.86, "Al": -0.48}, "in_equilibrium_with": ["elemental Sb", "solid Ni₃Al₄ from the Materials Project"]}, "unpaired_electrons": {"0": 3, "-1": 2, "-2": 1}, "capture_of_a_carrier": {"charge_before": 0, "captures": "electron", "zero_phonon_line_eV": 1.17, "relaxation_energy_eV": 0.17, "mean_phonon_energy_meV": 24, "huang_rhys_factor": 6.8, "classical_barrier_to_nonradiative_capture_eV": 1.52, "emission_peak_if_radiative_eV": 1.0, "emission_width_at_300_K_eV": 0.23}}, "bader_charges": {"method": "Bader's partition of r²SCAN+rVV10's density in our DFT code, on VASP's structures and spins, in units of e. They are usually much smaller than formal charges.", "by_the_cell's_charge": {"+1": {"guest": -0.07, "atom_that_it_replaces": 1.84, "nearest_neighbours": [{"element": "Sb", "count": 4, "mean_charge": -1.22, "in_the_perfect_crystal": -1.84}]}, "0": {"guest": 0.11, "atom_that_it_replaces": 1.84, "nearest_neighbours": [{"element": "Sb", "count": 4, "mean_charge": -1.38, "in_the_perfect_crystal": -1.84}]}, "−1": {"guest": 0.1, "atom_that_it_replaces": 1.84, "nearest_neighbours": [{"element": "Sb", "count": 4, "mean_charge": -1.48, "in_the_perfect_crystal": -1.84}]}, "−2": {"guest": -0.06, "atom_that_it_replaces": 1.84, "nearest_neighbours": [{"element": "Sb", "count": 4, "mean_charge": -1.52, "in_the_perfect_crystal": -1.84}]}}}, "second_code": {"method": "Our DFT code repeated the stable states in r²SCAN+rVV10 as single points on VASP's structures and spins, with its own PAW files and its own energies of the elements. It then searched each for a lower electronic state, with the spin free and the atoms held. The structures, the band edges, any change in a larger supercell and any hydrogen-like estimate are taken from the first calculation, so those aren't checked.", "levels_above_valence_band": {"(0/−1)": {"VASP_eV": 0.59, "dft_eV": 0.58, "difference_as_percent_of_the_gap": -0.3}, "(−1/−2)": {"VASP_eV": 1.36, "dft_eV": 1.38, "difference_as_percent_of_the_gap": 1.0}}, "formation_energy_from_the_elements_in_mid_gap": {"VASP_eV": 1.53, "dft_eV": 1.58, "difference_as_percent": 3.5}, "search_by_charge": {"+1": "It found no state more than 0.05 eV lower.", "0": "It found no state more than 0.05 eV lower.", "−1": "It found no state more than 0.05 eV lower.", "−2": "It found no state more than 0.05 eV lower."}}}, "HSE06": {"method": {"name": "HSE06 supercell at one k-point, with the atoms relaxed from where r²SCAN+rVV10 left them after a search in PBEsol, and corrected for its size, with r²SCAN+rVV10's changes of energy in a larger supercell of 128 atoms at four k-points", "program": "Our DFT code, after the semilocal runs in VASP 6.6.1, with our own scripts for the search, the relaxations and the size correction", "known_error": "As it's run here, against 45 measured levels of 3d metals on a site (19 in Si or Ge), this method was 0.18 eV off on average, or 16% of the gap (101% at worst), where guessing mid-gap is 24% off. Any that it didn't find in the gap (7) count as at its edge. That missed our pass mark, since it often mistook the change from one guest to another. As it's run here, 30 levels of 3d metals were 0.18 eV from measured ones on average, or 21% of their mean depth. Any that it didn't find in the gap (5) count as at its edge. The tests of the method as it's run here weren't blind: the calculation, and our rules for which values count, were refined after results on those cases had been seen, though nothing was fitted to them."}, "values": {"host_band_gap_eV": 1.76, "stable_charges": [0, -1, -2], "transition_levels": [{"charges": "0/-1", "above_valence_band_eV": 0.38, "below_conduction_band_eV": 1.37, "doubt": "Its hole may be widely spread, which in so small a cell makes it too deep"}, {"charges": "-1/-2", "above_valence_band_eV": 1.2, "below_conduction_band_eV": 0.56}]}}, "DD-RSH-CAM": {"method": {"name": "DD-RSH-CAM supercell at one k-point, with the atoms relaxed from where r²SCAN+rVV10 left them after a search in PBEsol, and corrected for its size, with r²SCAN+rVV10's changes of energy in a larger supercell of 128 atoms at four k-points", "program": "Our DFT code, after the semilocal runs in VASP 6.6.1, with our own scripts for the search, the relaxations and the size correction", "known_error": "As it's run here, against 42 measured levels of 3d metals on a site (19 in Si or Ge), this method was 0.23 eV off on average, or 19% of the gap (89% at worst), where guessing mid-gap is 24% off. Any that it didn't find in the gap (7) count as at its edge. That missed our pass mark, since it often mistook the change from one guest to another. It gave no value for 3 more. As it's run here, 27 levels of 3d metals were 0.44 eV from measured ones on average, or 51% of their mean depth. We count that as a miss. Any that it didn't find in the gap (7) count as at its edge. It gave no value for 3 more, which may be the harder ones. The tests of the method as it's run here weren't blind: the calculation, and our rules for which values count, were refined after results on those cases had been seen, though nothing was fitted to them."}, "values": {"host_band_gap_eV": 1.79, "stable_charges": [0, -1], "transition_levels": [{"charges": "0/-1", "above_valence_band_eV": 0.41, "below_conduction_band_eV": 1.39, "doubt": "Its hole may be widely spread, which in so small a cell makes it too deep"}]}}}, "formation_energy_from_the_elements_in_mid_gap": {"about": "The guest comes from its element at 0 K, and any atom that it replaces returns to its own, so no compound limits their chemical potentials. The Fermi level is in the middle of HSE06's gap, and each method has its own lowest charge there. The elements have r²SCAN's structures and magnetic orders in each method, but for weak moments and moves worth under 0.05 eV, and any change that r²SCAN found in a larger supercell is added in each. Unless it's noted otherwise, the r²SCAN and rev-vdW-DF2 values are VASP's, shifted by our DFT code's difference from it on single points in r²SCAN. The HSE06 value comes from the same code and supercells as its levels, with no dispersion forces. The rev-vdW-DF2 value comes from single points in VASP on r²SCAN's structures and spins, at each charge within 0.5 eV of the lowest in r²SCAN. HSE06's and rev-vdW-DF2's formation energies haven't been checked against measurements. HSE06's value rests on elemental Ni, and a hybrid is poorly suited to a magnetic metal.", "r²SCAN+rVV10": {"program": "VASP, shifted towards our DFT code", "charge": -1, "energy_eV": 1.58}, "HSE06": {"program": "our DFT code", "charge": -1, "energy_eV": 1.04, "by_charge_with_fermi_level_at_valence_band_top_eV": {"0": 1.54, "−1": 1.92, "−2": 3.12}}, "rev-vdW-DF2": {"program": "VASP, shifted towards our DFT code", "charge": -1, "energy_eV": 1.53}, "agreement": {"on_the_sign": "they agree", "spread_eV": 0.54, "spread_as_percent_of_the_mean_size": 39}}, "explaining_quantities": {"about": "These are for the first supercell, and the charges that came out stable, except those whose energy is only an estimate. Each functional relaxes from the last one's structure, and stops once it's predicted to gain under 8 meV more (16 in r²SCAN, after its first step), so distances may be a few hundredths of an Å off its own minimum, or still the last one's. One k-point can split bonds that should be equal, by as much as 6% for a soft centre in a narrow gap, and so a splitting of that size doesn't show a real distortion. A guest's move off its site may be false too. Orbitals are Kohn–Sham ones at the supercell's one k-point, which misses the band edges, and count from that functional's own valence-band top with no correction for the cell's charge, so they aren't transition levels. The nearest atoms needn't all be bonded.", "host_band_edges_on_r²SCAN+rVV10's_structure_with_the_mean_potentials_aligned": {"r²SCAN+rVV10": {"valence_band_top_eV": 0.0, "conduction_band_bottom_eV": 1.42}, "HSE06": {"valence_band_top_eV": -0.26, "conduction_band_bottom_eV": 1.49}}, "host_static_permittivity_in_r²SCAN_principal_values": [11.5, 11.5, 11.5], "r²SCAN+rVV10": {"moments_and_shares": "within VASP's atomic spheres", "nearest_atoms_of_the_replaced_atom_Å": {"Sb": [2.67, 2.67, 2.67, 2.67]}, "by_charge": {"+1": {"is_settled": false, "nearest_atoms_Å": {"Sb": [2.46, 2.46, 2.53, 2.53]}, "guest_off_its_site_Å": 0.14, "largest_move_of_a_host_atom_Å": 0.24, "the_cell's_moment_μB": 0, "highest_filled_orbital": {"eV": -0.3, "percent_on_the_guest": 34}, "lowest_empty_orbital": {"eV": 0.18, "percent_on_the_guest": 47}}, "0": {"nearest_atoms_Å": {"Sb": [2.53, 2.54, 2.54, 2.54]}, "guest_off_its_site_Å": 0.09, "largest_move_of_a_host_atom_Å": 0.19, "the_cell's_moment_μB": 3, "moment_on_the_guest_μB": 1.19, "highest_filled_orbital": {"eV": 0.09, "percent_on_the_guest": 13}, "lowest_empty_orbital": {"eV": 0.31, "percent_on_the_guest": 72}}, "-1": {"nearest_atoms_Å": {"Sb": [2.51, 2.51, 2.55, 2.55]}, "guest_off_its_site_Å": 0.1, "largest_move_of_a_host_atom_Å": 0.18, "the_cell's_moment_μB": 2, "moment_on_the_guest_μB": 1.08, "highest_filled_orbital": {"eV": 0.18, "percent_on_the_guest": 16}, "lowest_empty_orbital": {"eV": 0.77, "percent_on_the_guest": 74}}, "-2": {"nearest_atoms_Å": {"Sb": [2.48, 2.48, 2.49, 2.5]}, "guest_off_its_site_Å": 0.03, "largest_move_of_a_host_atom_Å": 0.19, "the_cell's_moment_μB": 1, "moment_on_the_guest_μB": 0.68, "highest_filled_orbital": {"eV": 0.77, "percent_on_the_guest": 77}, "lowest_empty_orbital": {"eV": 1.34, "percent_on_the_guest": 77}}}}, "HSE06": {"moments_and_shares": "Hirshfeld's and Voronoi's, in our DFT code", "nearest_atoms_of_the_replaced_atom_Å": {"Sb": [2.67, 2.67, 2.67, 2.67]}, "by_charge": {"0": {"nearest_atoms_Å": {"Sb": [2.56, 2.56, 2.61, 2.61]}, "guest_off_its_site_Å": 0.13, "largest_move_of_a_host_atom_Å": 0.14, "the_cell's_moment_μB": 1, "moment_on_the_guest_μB": 1.34, "highest_filled_orbital": {"eV": -0.21, "percent_on_the_guest": 5}, "lowest_empty_orbital": {"eV": 0.3, "percent_on_the_guest": 6}}, "-1": {"nearest_atoms_Å": {"Sb": [2.56, 2.56, 2.59, 2.59]}, "guest_off_its_site_Å": 0.11, "largest_move_of_a_host_atom_Å": 0.14, "the_cell's_moment_μB": 2, "moment_on_the_guest_μB": 1.42, "highest_filled_orbital": {"eV": 0.05, "percent_on_the_guest": 5}, "lowest_empty_orbital": {"eV": 1.53, "percent_on_the_guest": 57}}, "-2": {"nearest_atoms_Å": {"Sb": [2.52, 2.52, 2.54, 2.55]}, "guest_off_its_site_Å": 0.04, "largest_move_of_a_host_atom_Å": 0.14, "the_cell's_moment_μB": 1, "moment_on_the_guest_μB": 0.91, "highest_filled_orbital": {"eV": 0.33, "percent_on_the_guest": 36}, "lowest_empty_orbital": {"eV": 2.15, "percent_on_the_guest": 0}}}}, "DD-RSH-CAM": {"moments_and_shares": "Hirshfeld's and Voronoi's, in our DFT code", "nearest_atoms_of_the_replaced_atom_Å": {"Sb": [2.67, 2.67, 2.67, 2.67]}, "by_charge": {"0": {"nearest_atoms_Å": {"Sb": [2.63, 2.63, 2.69, 2.69]}, "guest_off_its_site_Å": 0.11, "largest_move_of_a_host_atom_Å": 0.06, "the_cell's_moment_μB": 1, "moment_on_the_guest_μB": 1.84, "highest_filled_orbital": {"eV": -0.13, "percent_on_the_guest": 2}, "lowest_empty_orbital": {"eV": 0.39, "percent_on_the_guest": 4}}, "-1": {"nearest_atoms_Å": {"Sb": [2.65, 2.65, 2.67, 2.66]}, "guest_off_its_site_Å": 0.1, "largest_move_of_a_host_atom_Å": 0.06, "the_cell's_moment_μB": 2, "moment_on_the_guest_μB": 1.88, "highest_filled_orbital": {"eV": 0.0, "percent_on_the_guest": 3}, "lowest_empty_orbital": {"eV": 2.15, "percent_on_the_guest": 1}}}}}, "structure": {"host": {"relaxed_in": "r²SCAN+rVV10", "relaxed_by": "our DFT code", "cell": {"a": 6.158}, "sites": [["Al", "4a", 0, 0, 0], ["Sb", "4c", 0.25, 0.25, 0.25]], "starting_structure": "a measured one from the Crystallography Open Database"}, "defect_in_r²SCAN+rVV10": {"supercell_vectors_Å": [[9.237, 0.0, -9.237], [0.0, 9.237, -9.237], [9.237, 9.237, 0.0]], "the_16_nearest_atoms_from_the_guest_by_charge_Å": {"+1, not settled": [["Sb", 1.52, 1.19, 1.53], ["Sb", -1.53, 1.16, -1.54], ["Sb", 1.42, -1.52, -1.44], ["Sb", -1.44, -1.52, 1.42], ["Al", -3.06, 2.88, -0.01], ["Al", -0.02, 2.88, -3.07], ["Al", 3.07, 2.89, 0.03], ["Al", 0.03, 2.89, 3.07], ["Al", 3.08, -0.08, -3.07], ["Al", -3.07, -0.08, 3.08], ["Al", 3.05, -3.13, 0.02], ["Al", 0.01, -3.13, 3.06], ["Al", -3.06, -3.14, -0.02], ["Al", -0.01, -3.14, -3.06], ["Al", 3.14, -0.14, 3.13], ["Al", -3.15, -0.16, -3.15]], "0": [["Sb", 1.43, 1.52, 1.43], ["Sb", -1.43, 1.53, -1.43], ["Sb", -1.5, -1.39, 1.51], ["Sb", 1.51, -1.39, -1.5], ["Al", -3.07, -2.97, 0.02], ["Al", 0.02, -2.97, -3.07], ["Al", 0.0, -2.97, 3.08], ["Al", 3.08, -2.97, 0.0], ["Al", -3.04, 0.11, -3.04], ["Al", 3.05, 0.11, 3.05], ["Al", -3.08, 0.11, 3.09], ["Al", 3.09, 0.11, -3.08], ["Al", 0.01, 3.14, -3.05], ["Al", -3.04, 3.14, 0.01], ["Al", 3.05, 3.14, 0.01], ["Al", 0.01, 3.13, 3.06]], "-1": [["Sb", 1.5, 1.33, 1.51], ["Sb", -1.52, 1.31, -1.51], ["Sb", 1.42, -1.53, -1.45], ["Sb", -1.45, -1.53, 1.42], ["Al", 3.05, 2.94, 0.04], ["Al", -0.05, 2.93, -3.06], ["Al", 0.03, 2.94, 3.05], ["Al", -3.06, 2.93, -0.05], ["Al", 3.03, -0.11, -3.05], ["Al", -3.06, -0.11, 3.04], ["Al", 3.08, -0.08, 3.08], ["Al", 3.03, -3.13, -0.03], ["Al", -0.04, -3.13, 3.04], ["Al", -3.06, -3.13, 0.02], ["Al", 0.02, -3.13, -3.06], ["Al", -3.1, -0.09, -3.1]], "-2": [["Sb", 1.44, 1.4, 1.44], ["Sb", -1.43, 1.41, -1.44], ["Sb", -1.4, -1.49, 1.42], ["Sb", 1.42, -1.49, -1.41], ["Al", -3.01, -0.07, 3.02], ["Al", 3.03, -0.07, -3.02], ["Al", -3.03, 3.02, -0.05], ["Al", 0.07, 3.01, 3.04], ["Al", 3.04, 3.01, 0.06], ["Al", -0.05, 3.02, -3.03], ["Al", -3.03, 0.03, -3.03], ["Al", 3.04, 0.03, 3.04], ["Al", -3.03, -3.08, 0.06], ["Al", 0.06, -3.08, -3.04], ["Al", 3.05, -3.08, -0.04], ["Al", -0.04, -3.08, 3.05]]}}}, "notes": {"on all the methods": ["Charges from +1 to −3 were calculated, in a supercell of 54 atoms whose images lie 13.1 Å apart. There, at one mean-value k-point, away from Γ, VASP relaxed 50 defect structures with PBEsol, and then, with r²SCAN+rVV10, the best at each charge that the defect held. A relaxation stops, often at its first step in the second functional, once it is predicted to gain under 4 meV more in the first or 8 meV in the second (16 after its first step), and that gain is counted. One that runs out of steps may have up to 50 meV left. The size correction (after Kumagai and Oba) uses a static permittivity of 11.5. Of the structures in PBEsol, 28 began from random distortions, at charges of +1, 0, −1, −2 and −3. Where PBEsol left other forms near the best there, the lowest few were relaxed in r²SCAN+rVV10 too. That stage found no clearly lower state that is counted.", "Only the nearest neighbours are listed, so longer bonds may be left out.", "Every value leaves out spin–orbit coupling, which in r²SCAN+rVV10 narrows the host's gap by 0.21 eV (14%).", "The host was relaxed with its symmetry kept. On a coarser k-mesh that both codes took, VASP's gap with the supercell's PAW files differs from our DFT code's in HSE06 by +0.052 eV (+3.0%), and in DD-RSH-CAM by +0.204 eV (+11.4%). The conduction-band bottom is set by our DFT code's gap, so depths below it from VASP's cells would change by as much against VASP's own.", "DD-RSH-CAM's share of exact exchange comes from the electronic permittivity in r²SCAN, and wasn't made self-consistent. Fitted to the screening in the random-phase approximation on r²SCAN's bands, its inverse range is 1.14 Å⁻¹.", "The search can still miss a lower structure. In 91 settled defects of a random sample, twelve further random starting structures at each charge that they held lowered the least energy at some Fermi level by over 0.1 eV in 11, in r²SCAN's first supercell. The median of those falls was 0.4 eV (17% of the gap), and the largest 1.9 eV. Counting unstable charges too, 27 of 424 states fell by over 0.1 eV. This record's values include no such further random structures.", "To scale any error here, 0.1 eV is 5.7% of this crystal's gap in HSE06. The tests and other runs of ours that the methods' notes cite mostly used earlier builds of the programs."], "on r²SCAN+rVV10": ["Aligned by the mean electrostatic potential, HSE06's valence-band top lies 0.26 eV below r²SCAN+rVV10's, and its conduction-band bottom 0.07 eV above r²SCAN+rVV10's, whose gap is 1.42 eV with the supercell's settings. Unless it is said below, a deep level stays put while those edges move, so its depth changes by that edge's shift.", "With r²SCAN+rVV10, VASP also relaxed the states that are stable or nearly so in a larger supercell, of 128 atoms whose images lie 17.4 Å apart, and corrected them likewise. That changed their energies by +0.15 eV at +1, −0.01 eV at 0, +0.10 eV at −1 and +0.07 eV at −2. In that cell they and the perfect crystal were last relaxed with four k-points in place of one, which by itself changed their energies by up to 0.09 eV. The results include those changes, while the structures and the relaxation that follows a capture are the first cell's. Any other charge takes the change of the nearest one that was repeated. Counting from the valence-band top, the first cell alone gave (+1/0) at 0.21 eV; (0/−1) at 0.48 eV; (−1/−2) at 1.39 eV. Not all of that is settled. A still larger cell might move (+1/0) and (0/−1) by up to as much again, either way.", "At a charge of −1, with two unpaired electrons and 74% of the atoms' spin on one Ni, it has 4 Sb at 2.51 to 2.55 Å, where Al had 4 Sb at 2.67 Å. At a charge of −2, with one unpaired electron and 81% of the atoms' spin on one Ni, it has 4 Sb at 2.49 Å, where Al had 4 Sb at 2.67 Å. At a charge of 0, with three unpaired electrons and 60% of the atoms' spin on one Ni, it has 4 Sb at 2.54 Å, where Al had 4 Sb at 2.67 Å. At a charge of +1, it has 4 Sb at 2.46 to 2.53 Å, where Al had 4 Sb at 2.67 Å.", "At a charge of 0 the defect can capture an electron from the conduction-band bottom, which frees 1.17 eV. The atoms then move, by 3.3 amu^½ Å in mass-weighted distance, and give 0.17 eV to phonons, so the emission peaks at 1.00 eV. By the forces that set off that motion, the phonons' mean energy is 24 meV, and so the Huang–Rhys factor is 6.8. That makes the band 0.15 eV wide at half its height in the cold, and 0.23 eV at 300 K. The two states' parabolas cross 1.5 eV up, which is the classical barrier to capture without light. Any error in HSE06's gap passes into these energies. Stiff modes rule the phonons' mean energy, so the Huang–Rhys factor is a lower bound. This isn't the light of a transition within Ni's own d or f shells, which wasn't calculated. In our tests of an earlier version of this method in GaN, emission peaks were 0.15 to 0.9 eV too low, or 4 to 26% of its gap. This capture's relaxation rests on one k-point in the first supercell, and has no usable check on more. ", "Where Ni has a partly filled d or f shell, its levels are less sure, since r²SCAN misplaces such a shell.", "The energy at a charge of +1 turns on whether one of its orbitals shifts with a band edge from r²SCAN to HSE06, so neither that nor its levels are settled. Whether a charge more positive than 0 is stable isn't known, since that turns on an energy that this method can't give.", "These numbers aren't settled, and are only for information. With the Fermi level at the valence-band top, the formation energy came out at 2.20 eV at a charge of +1. Counted from the valence-band top, the runs put the level (+1/0) at 0.05 eV.", "The chemical potentials rest on energies at 0 K in r²SCAN+rVV10, by our DFT code, of the elements, the host and any competing phases, each relaxed within its symmetry and searched for lower magnetic states in small cells. Those phases were picked from lists of known and predicted crystals by earlier calculations and learned potentials' estimates, so one may have been missed. Unmeasured cells that seem to be only the host with a little of the guest weren't counted."], "on HSE06": ["Our DFT code then relaxed the perfect cell and seven of the defect's structures in HSE06, on the same lattice but without dispersion forces. The perfect cell's atoms hardly moved. The valence-band top is the perfect cell's highest level, moved by HSE06's step from its k-point to the true top, and the gap of 1.8 eV is HSE06's by our DFT code.", "A carrier is widely spread in the hybrid. In so small a cell such a hole's exchange with itself and the size correction tend to make its level too deep, and it may really be shallow.", "At each structure's end our DFT code searched for a lower electronic state, with the net spin free. The atoms were held in that search, so it can miss a state that is lower only once they have moved. For the states that count it found none more than 0.03 eV lower.", "With r²SCAN+rVV10, VASP also relaxed the states that are stable or nearly so in a larger supercell, of 128 atoms whose images lie 17.4 Å apart, and corrected them likewise. That changed their energies by +0.15 eV at +1, −0.01 eV at 0, +0.10 eV at −1 and +0.07 eV at −2. In that cell they and the perfect crystal were last relaxed with four k-points in place of one, which by itself changed their energies by up to 0.09 eV. HSE06 wasn't run in that cell, and its energies at those charges are given the same changes. A still larger cell might move a level by up to as much again, either way. Any other charge takes the change of the nearest one that was repeated.", "As the Fermi level rises through the gap, the defect's charge goes from 0 to −1, then −2. (0/−1) lies 0.38 eV above the valence-band top and 1.37 eV below the conduction-band bottom. (−1/−2) lies 1.20 eV above the valence-band top and 0.56 eV below the conduction-band bottom. No positive state was found to be stable in the gap (though the crossing (+1/0) lies only 0.25 eV inside the valence band).", "Counting from the valence-band top, the study from r²SCAN+rVV10's energies, in the same gap, has (+1/0) at 0.05 eV; (0/−1) at 0.59 eV; (−1/−2) at 1.36 eV. Not all of that study's levels are settled.", "At a charge of −1, with two unpaired electrons and 71% of the atoms' spin on one Ni, it has 4 Sb at 2.56 to 2.59 Å, where Al had 4 Sb at 2.67 Å. At a charge of 0, with one unpaired electron and 74% of the atoms' spin on one Ni, it has 4 Sb at 2.56 to 2.61 Å, where Al had 4 Sb at 2.67 Å. At a charge of −2, with one unpaired electron and 90% of the atoms' spin on one Ni, it has 4 Sb at 2.52 to 2.55 Å, where Al had 4 Sb at 2.67 Å.", "The defect's own relaxation in HSE06 gained 0.07 eV at +1, 0.09 eV at 0, 0.06 eV at −1, 0.07 eV at −2 and 0.01 eV at −3. At a charge of 0 a carrier has a wide orbital, which in so small a cell gains up to 0.08 eV too much by exchange with itself, so it may be bound that much less.", "At a charge of −2 the defect can capture a hole from the valence-band top, which frees 1.20 eV. By the forces that set off that motion, the phonons' mean energy is 26 meV, and so the Huang–Rhys factor is 5.2. That makes the band 0.14 eV wide at half its height in the cold, and 0.20 eV at 300 K. The two states' parabolas cross 2.1 eV up, which is the classical barrier to capture without light. Any error in HSE06's gap passes into these energies. Stiff modes rule the phonons' mean energy, so the Huang–Rhys factor is a lower bound. This isn't the light of a transition within Ni's own d or f shells, which wasn't calculated. This hybrid's light, as it's calculated here, wasn't checked against measurement. This capture's relaxation rests on one k-point in the first supercell, and has no usable check on more. ", "Where Ni has a partly filled d or f shell, its levels are less sure, since its starting structures and spins come from semilocal functionals, and a hybrid too can misplace such a shell."], "on DD-RSH-CAM": ["Our DFT code then relaxed the perfect cell and seven of the defect's structures in DD-RSH-CAM, on the same lattice but without dispersion forces. The perfect cell's atoms hardly moved. The valence-band top is the perfect cell's highest level, moved by DD-RSH-CAM's step from its k-point to the true top, and the gap of 1.8 eV is DD-RSH-CAM's by our DFT code. DD-RSH-CAM's share of exact exchange falls from 100% at short range to 10% at long range, which is the inverse of the crystal's electronic permittivity, and is half way between at 0.4 Å.", "A carrier is widely spread in the hybrid. In so small a cell such a hole's exchange with itself and the size correction tend to make its level too deep, and it may really be shallow.", "At each structure's end our DFT code searched for a lower electronic state, with the net spin free. The atoms were held in that search, so it can miss a state that is lower only once they have moved. At a charge of +1 it found a state 1.99 eV lower, with a net moment of 2.0 μB, which isn't counted, since a carrier is in a band or a wide orbital there, which gains too much by exchange with itself in so small a cell. At a charge of −3 it found a state 1.13 eV lower, with a net moment of 2.0 μB, which isn't counted, since a carrier is in a band or a wide orbital there, which gains too much by exchange with itself in so small a cell.", "With r²SCAN+rVV10, VASP also relaxed the states that are stable or nearly so in a larger supercell, of 128 atoms whose images lie 17.4 Å apart, and corrected them likewise. That changed their energies by +0.15 eV at +1, −0.01 eV at 0, +0.10 eV at −1 and +0.07 eV at −2. In that cell they and the perfect crystal were last relaxed with four k-points in place of one, which by itself changed their energies by up to 0.09 eV. DD-RSH-CAM wasn't run in that cell, and its energies at those charges are given the same changes. A still larger cell might move a level by up to as much again, either way. Any other charge takes the change of the nearest one that was repeated.", "As the Fermi level rises through the gap, the defect's charge goes from 0 to −1. (0/−1) lies 0.41 eV above the valence-band top and 1.39 eV below the conduction-band bottom. No positive state was found to be stable in the gap.", "Counting from the valence-band top, the study from r²SCAN+rVV10's energies, in HSE06's gap of 1.8 eV, has (+1/0) at 0.05 eV; (0/−1) at 0.59 eV; (−1/−2) at 1.36 eV. That puts (+1/0) 1.70 eV, (0/−1) 1.17 eV and (−1/−2) 0.39 eV below HSE06's conduction-band bottom. Not all of that study's levels are settled.", "At a charge of −1, with two unpaired electrons and 94% of the atoms' spin on one Ni, it has 4 Sb at 2.66 Å, where Al had 4 Sb at 2.67 Å. At a charge of 0, with one unpaired electron and 69% of the atoms' spin on one Ni, it has 4 Sb at 2.63 to 2.69 Å, where Al had 4 Sb at 2.67 Å.", "The defect's own relaxation in DD-RSH-CAM gained 0.30 eV at +1, 0.44 eV at 0, 0.32 eV at −1, 0.17 eV at −2 and 0.01 eV at −3. At a charge of 0 a carrier has a wide orbital, which in so small a cell gains up to 0.16 eV too much by exchange with itself, so it may be bound that much less.", "The following capture's numbers are only for information, and aren't settled, since a carrier has a wide orbital, which so small a cell confines. At a charge of 0 the defect can capture an electron from the conduction-band bottom, which frees 1.39 eV. The atoms then move, by 1.0 amu^½ Å in mass-weighted distance, and give 0.06 eV to phonons, so the emission peaks at 1.33 eV. They relax too little within the cell for the phonons' energy to be told from noise, but by a classical estimate the band is 0.13 eV wide at half its height at 300 K. As it came, that energy is 33 meV, for a Huang–Rhys factor of 1.8, which is only for information. The two states' parabolas cross 7.4 eV up, which is the classical barrier to capture without light. Any error in DD-RSH-CAM's gap passes into these energies.", "Where Ni has a partly filled d or f shell, its levels are less sure, since its starting structures and spins come from semilocal functionals, and a hybrid too can misplace such a shell."]}, "run_times": ["HSE06 single point, with a search for lower states, in our DFT code, 2 runs (54 atoms): 18 to 26 s each on one H200.", "HSE06 relaxation, with a search for lower states, in our DFT code, 8 runs (54 atoms): 9 to 55 s each on one H200.", "HSE06 band edges of the host in our DFT code (2 atoms): 6 s on 16 vCPUs (AMD EPYC).", "DD-RSH-CAM single point, with a search for lower states, in our DFT code, 2 runs (54 atoms): 15 to 46 s each on one H200.", "DD-RSH-CAM relaxation, with a search for lower states, in our DFT code, 8 runs (54 atoms): 11 to 191 s each on one H200.", "DD-RSH-CAM band edges of the host in our DFT code (2 atoms): 7 s on 16 vCPUs (AMD EPYC).", "HSE06 relaxation, with a search for lower states, in our DFT code (54 atoms): 961 s on 8 vCPUs (AMD EPYC).", "HSE06 single point of a reference in our DFT code, 2 runs (1 atoms): 7 to 94 s each on 8 vCPUs (AMD EPYC).", "r²SCAN+rVV10 single point, with a search for lower states, in our DFT code, 5 runs (54 atoms): 104 to 549 s each on 8 vCPUs (Intel Xeon).", "r²SCAN+rVV10 single point of a reference in our DFT code, 2 runs (1 atoms): 5 to 6 s each on 8 vCPUs (AMD EPYC, Intel Xeon)."]}